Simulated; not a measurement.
{"formula": "LaPdAuGa2", "space_group": "P4/nmm", "property": "Bader charges", "method": {"name": "r²SCAN, with Bader's analysis of the density", "program": "our DFT code", "known_error": "In our tests on over 100 crystals, our DFT code's and VASP's mean charges of an element differed by 0.01 e in the median, and by about 0.3 e at most, in perchlorates, where our DFT code's match a calculation with all the electrons."}, "notes": ["A Bader charge is not an oxidation state: in a salt it's usually smaller, and in an alloy it also counts how the atoms share the space.", "Our own script averages the atoms' charges, and gives any maximum of the density on a bond between two like atoms of a non-metal or metalloid to those atoms.", "Electrons between the atoms, as in an electride, count as an atom's unless the density has a maximum there.", "The values leave out spin–orbit coupling."], "values": {"mean_charges_e": {"La": 1.64, "Pd": -0.81, "Au": -1.36, "Ga": 0.26}, "mean_basin_volumes_Å3": {"La": 22.2, "Pd": 21.3, "Au": 26.2, "Ga": 15.7}}, "structure": {"origin_choice": 2, "cell": {"a": 4.436, "c": 10.279}, "sites": [["La", "2c", 0.25, 0.25, 0.2498], ["Pd", "2a", 0.75, 0.25, 0], ["Au", "2c", 0.25, 0.25, 0.6356], ["Ga", "2b", 0.75, 0.25, 0.5], ["Ga", "2c", 0.25, 0.25, 0.884]], "relaxed_in": "r²SCAN", "starting_structure": "a calculated one from the Open Quantum Materials Database"}, "ground_state": {"method": "r²SCAN", "program": "our DFT code", "energy_above_hull_meV_per_atom": 0, "magnetic_order": "none"}, "run_times": {"this_property": ["Our DFT code, r²SCAN single point with Bader charges (10 atoms, 432 k-points): 27 s on 4 vCPUs (AMD EPYC)."]}}